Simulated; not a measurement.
{"material": "amorphous Sn₇₁Ga₂₉ oxide", "nominal_atomic_percent": {"Ga": 10.16, "O": 64.97, "Sn": 24.87}, "how_its_cells_were_made": "The learned potential PET-MAD-S 1.6 cooled 6 melts of about 99 atoms (starting temperature 3200 to 3700 K) at 71 to 730 K/ps, with its pressure corrected to DFT's, to 45% of their starting temperature, and then to 300 K in a few ps. VASP, in r²SCAN+rVV10 without spin, then relaxed each glass's atoms and volume at 0 K. Springs kept the hot anions from pairing. So fast a quench leaves more disorder than a real glass has, and the composition may really crystallise or unmix.", "cell": "Number 6 of 6. One cell's values scatter about the glass's.", "atoms_in_the_cell": {"Ga": 10, "O": 63, "Sn": 24}, "structure": {"method": "A learned potential's quench, last relaxed in r²SCAN+rVV10 by our DFT code.", "cubic_cell_side_angstrom": 10.589, "positions_angstrom": {"Ga": [[9.79, 7.62, 4.43], [7.08, 4.54, 9.26], [3.75, 0.51, 6.82], [1.4, 4.28, 9.0], [7.84, 5.99, 1.72], [5.52, 3.77, 1.9], [4.31, 5.52, 8.56], [4.8, 0.3, 0.92], [10.54, 9.45, 1.67], [9.39, 2.32, 8.31]], "O": [[0.79, 10.15, 10.27], [8.2, 6.28, 6.25], [8.61, 9.15, 4.34], [4.14, 0.55, 2.64], [3.81, 7.17, 9.3], [0.93, 5.21, 7.46], [2.3, 1.92, 3.88], [4.17, 9.29, 0.24], [1.25, 0.15, 2.01], [8.44, 4.11, 5.02], [0.13, 6.08, 5.16], [0.41, 5.13, 10.35], [8.73, 7.51, 8.55], [6.68, 4.96, 2.7], [9.94, 8.12, 0.44], [8.1, 4.98, 0.15], [4.68, 1.59, 5.34], [7.65, 1.1, 4.57], [6.08, 1.16, 10.26], [3.07, 8.71, 3.54], [5.82, 9.3, 3.94], [3.75, 3.9, 2.11], [0.71, 2.53, 9.2], [10.38, 8.73, 5.82], [9.62, 5.35, 2.07], [8.91, 2.26, 10.18], [8.09, 1.32, 7.43], [1.72, 5.67, 2.5], [0.26, 3.42, 4.06], [0.16, 7.99, 2.85], [5.45, 3.81, 7.98], [8.82, 2.5, 2.07], [3.21, 4.17, 9.37], [2.57, 7.82, 6.2], [2.09, 0.07, 5.6], [5.9, 7.02, 5.89], [8.04, 6.91, 3.52], [2.82, 2.29, 6.97], [10.23, 1.04, 4.92], [0.93, 2.93, 1.32], [3.78, 6.42, 4.27], [6.16, 6.17, 8.92], [3.42, 1.45, 0.03], [4.72, 9.63, 6.36], [3.71, 5.35, 6.85], [2.49, 4.1, 5.02], [5.03, 1.12, 8.06], [2.68, 10.1, 8.19], [10.27, 10.4, 7.68], [0.95, 8.07, 8.62], [5.75, 3.82, 10.57], [5.67, 4.09, 4.88], [10.35, 2.94, 6.75], [6.09, 8.8, 8.86], [7.22, 7.66, 1.09], [2.06, 7.71, 0.87], [8.59, 4.11, 8.19], [8.25, 10.3, 9.82], [8.93, 10.27, 1.96], [7.46, 9.49, 6.88], [6.24, 2.09, 2.28], [4.84, 6.62, 1.36], [6.45, 10.24, 1.63]], "Sn": [[5.51, 7.72, 10.44], [7.11, 7.57, 7.46], [9.68, 3.8, 0.7], [2.0, 3.7, 2.95], [9.75, 9.04, 9.22], [9.64, 4.9, 6.55], [2.46, 10.59, 3.55], [4.63, 2.6, 9.43], [1.25, 2.25, 5.59], [1.31, 9.25, 6.94], [0.38, 6.59, 1.24], [6.76, 0.11, 8.43], [7.45, 8.88, 2.76], [2.08, 5.93, 5.81], [2.53, 8.72, 9.72], [5.78, 0.85, 3.86], [1.42, 1.38, 0.16], [6.95, 5.54, 4.7], [8.96, 10.4, 5.93], [4.41, 8.19, 5.14], [7.81, 1.03, 0.89], [9.05, 2.49, 4.03], [3.25, 6.97, 2.41], [4.32, 3.5, 6.12]]}}, "density": {"method": "The volume that VASP's r²SCAN+rVV10 gave after the learned potential's quench.", "known_error": "It was 4% from the measured density (root mean square) in 45 oxide glasses and dense films.", "g_per_cm3": 6.37}, "thermal_conductivity": {"method": "Calculated by the harmonic theory of Allen and Feldman, in r²SCAN+rVV10 without spin, by our plane-wave PAW DFT code. That relaxed the cell's atoms again at its volume, to 0.003 eV/Å, and found its force constants by perturbation theory, at 500 eV and Γ. They were interpolated to 4×4×4 wavevectors, with the long-ranged forces of the Born charges. A mode's diffusivity sums its couplings to the others by the heat flux, and we gave that sum's delta function a Gaussian's standard deviation of 1.1 meV, which is four spacings of the lower half of the modes. The modes have Bose–Einstein statistics, and the structure is frozen at every temperature. Anharmonicity, the long free paths of sound waves, any electrons' heat and a film's interfaces are left out.", "known_error": "It usually reads low, and it failed its check on films. For about 55 bulk oxide glasses at room temperature, it gave a median 0.8 of the measured value, and 0.65 to 1.1 for eight in ten. About a quarter of those were measured as diffusivities, which we multiplied by our own heat capacities. For 19 oxide and nitride films the median was 0.8 too, but that range was 0.5 to 1.6, and it predicted the changes between one laboratory's films no better than assuming none. In–Zn and In–Ga–Zn oxides read 0.45 to 0.75, and no oxide of Hf or Zr could be checked. Other temperatures are nearly unchecked, and the cold values can be much lower still, as Si₃N₄'s was at 100 K.", "at_300_k_w_per_m_k": 0.892, "along_x_y_and_z_at_300_k_w_per_m_k": [0.913, 0.902, 0.86], "by_temperature_w_per_m_k": {"100 K": 0.48, "150 K": 0.644, "200 K": 0.757, "250 K": 0.836, "300 K": 0.892, "400 K": 0.96, "500 K": 0.998, "600 K": 1.02}}, "dielectric_response": {"method": "Perturbation theory in r²SCAN+rVV10 by our DFT code, on a shifted 2×2×2 mesh, with the ions' part from the harmonic modes at Γ. One soft mode can dominate that part in a cell.", "known_error": "These weren't themselves checked against measurements. In 356 oxide cells both constants were a median 2% above those of a method in VASP, whose static constant erred by about 25% against measured oxides. That one was 1.6 to 1.8 times too high for five of nine films with much La or Zr, and only 0.4 to 0.6 of the four highest measured constants, those of Nb₂O₅, SrTa₂O₆, LaLuO₃ and a bismuth borate.", "electronic_dielectric_constant": 4.2, "static_dielectric_constant": 14.2, "mean_born_charges_e": {"Ga": 3.17, "O": -2.08, "Sn": 4.13}}, "notes_on_the_results": {"remarks": ["1 of the 6 melts showed Bragg peaks at first, and ended amorphous only when cooled again, faster."]}, "run_times": ["r²SCAN+rVV10 relaxation, perturbation theory with a field and Allen–Feldman sums in our DFT code (97 atoms): 556 s on 16 vCPUs (AMD EPYC)."]}